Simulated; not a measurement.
{"formula": "WMoS4", "space_group": "Cmm2", "property": "vacancy", "of": {"defect": "Mo vacancy", "charge": 0}, "method": {"name": "r²SCAN+rVV10 supercell, relaxed in a fixed cell", "program": "dft", "known_error": "In 25 pure metals the vacancy's energy was 0.3 eV from the measured one on average and up to 1.1 eV off, and five vacancies other than O's in compounds with a gap were 0.2 to 1.1 eV too low; no alloy or metallic compound was checked, and of magnetic compounds only two oxides, whose O vacancies were 0.3 and 0.9 eV too high."}, "notes": ["It is in a supercell of 60 atoms that repeats every 11.0 Å.", "In the compound the chemical potential of Mo is at most its element's, and wherever it is lower, the vacancy costs less by as much.", "A hybrid might put the form with bonded anions lowest, since a functional without exact exchange favours holes that are spread out. HSE with 34.5% exact exchange and spin–orbit coupling puts the Te–Te pair of CdTe's Cd vacancy 0.52 eV under the tetrahedral form (Kavanagh et al., arXiv:2103.00984).", "Only the neutral defect was calculated, though in a crystal with a gap a charged one may cost less.", "The values leave out spin–orbit coupling."], "caution": "Some of these results are doubtful; see the notes after them.", "structure": {"cell": {"a": 3.179, "b": 12.644, "c": 5.488}, "sites": [["W", "2a", 0, 0, 0], ["Mo", "2b", 0, 0.5, 0.4978], ["S", "4e", 0, 0.1233, 0.3318], ["S", "4e", 0, 0.3769, 0.833]], "relaxed_in": "r²SCAN+rVV10", "starting_structure": "a calculated one from the Open Quantum Materials Database"}, "values": {"formation_energy_with_its_atom_put_in_its_element_eV": 7.13, "element_as": "bcc Mo (space group Im-3m)", "change_of_net_moment_muB": 0.0}, "ground_state": {"method": "r²SCAN+rVV10", "program": "dft", "energy_above_hull_meV_per_atom": 3, "magnetic_order": "none"}, "notes_on_the_results": {"notes": ["With no atom moved, it would take 7.39 eV in a run without spin, and perhaps far less with spin.", "Relaxing moves the nearest atoms: 6 S by 0.05 Å outwards on average.", "The crystal's gap in r²SCAN+rVV10 is 1.07 eV, and the vacancy leaves 2.0 empty states in it, about 0.6 eV above the valence band, and 4.0 empty states about 0.1 eV above the valence band.", "A learned potential (PET-OMat) gave DFT its first guess, and found no other low minimum by pushing the atoms around this vacancy. Six further starting structures for DFT had a new bond or two between the vacancy's anions. Those gave no clearly lower form. Also relaxed: the same site from a starting structure with bonded anions, 0.42 eV higher (its largest move is S's 0.65 Å and its shortest new contact is S–S at 2.07 Å); the same site from a starting structure with bonded anions, 0.45 eV higher (its largest move is S's 0.63 Å and its shortest new contact is S–S at 2.07 Å); the same site from a starting structure with bonded anions, 1.26 eV higher (its largest move is S's 0.56 Å and its shortest new contact is S–S at 2.09 Å); the same site from a starting structure with bonded anions, 1.27 eV higher.", "The remaining notes are on the crystal's structure and ground state.", "At its size, the gap in r²SCAN+rVV10 is typically 20 to 40% too narrow, by our tests, and can be under half the real one."]}, "run_times": {"this_property": ["The learned potential PET-OMat, relaxations of a supercell with a vacancy (59 atoms, 1 defect position): 32 s on 16 vCPUs (AMD EPYC).", "r²SCAN+rVV10 relaxation in a fixed cell, 10 runs (8 k-points): from 27 s (60 atoms, 5 steps) to 69 s (59 atoms, spin-polarised, 5 steps) on 16 vCPUs (AMD EPYC), summing to 7.5 min.", "r²SCAN+rVV10 single point, 16 runs (59 atoms): from 24 s (8 k-points) to 59 s (8 k-points, spin-polarised) on 16 vCPUs (AMD EPYC), summing to 9.9 min.", "r²SCAN+rVV10 single point, 2 runs (6 atoms): 5 s (160 k-points) and 7 s (80 k-points) on 4 vCPUs (AMD EPYC).", "Together these used 4.8 vCPU-hours.", "Its runs, timed or not, include those on the perfect crystal, but not any shared ones behind its element's energy."]}}